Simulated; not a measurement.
{"formula": "Ba3Fe2NpO9", "space_group": "P-3m1", "property": "relaxed structure and formation energy", "method": {"name": "r²SCAN+U (U = 2.5 eV on Fe and 1 eV on Np)", "program": "dft", "known_error": "On 18 oxides and halides of Np and Pu in our tests, each left out of the fit of its elements' energies, it missed measured formation enthalpies by 0.04 eV per atom on average, but, partly against estimated enthalpies, it put some halides 0.05 to 0.27 too low."}, "notes": ["A learned potential took the relaxation's first steps, and DFT finished it. No distortion of lower symmetry was looked for, except any that an order of spins or orbitals brings, so the crystal may be unstable against one.", "The values with spin–orbit coupling rest on a further run, with no atom moved and the spins started along c. All the others leave it out.", "The hull is built from a list of measured and predicted phases of these elements, in the same method. Most of those were relaxed by a learned potential and then loosely by DFT, which in a few left the potential's cell as it was.", "The energies of the metals with a U, and of O₂, F₂ and Cl₂, each have a shift that is fitted to measured formation enthalpies.", "A label such as Ba1 counts that element's sites, in the structure's order.", "The formation energy is relative to bcc Ba, Fe's fitted energy, Np's fitted energy and O₂'s fitted energy.", "Our list of phases has no other structure of this formula, so none was compared.", "The moments on neptunium are the spins alone, without the orbital moment, which opposes the spin and is usually as large or larger. The real moments on neptunium, and their order, may be quite different, or they may vanish.", "Neptunium has no stable isotope, so this crystal is radioactive.", "Its gap is called direct or indirect in the zone of the magnetic cell, which is twice as large as the crystal's primitive cell and folds its bands.", "The formation energy isn't corrected for spin–orbit coupling.", "In our tests on oxides, the gap in r²SCAN with a U missed measured ones by 0.5 eV on average, and was about as often too wide as too narrow.", "With spin–orbit coupling a gap in r²SCAN+U is usually too narrow, so it needn't be nearer the real one than the gap without.", "r²SCAN+U can choose the wrong magnetic order, or give one to a crystal that really has none."], "caution": "Some of these results are doubtful; see the notes after them.", "structure": {"cell": {"a": 5.801, "c": 7.171}, "sites": [["Ba", "1a", 0, 0, 0], ["Ba", "2d", "1/3", "2/3", 0.3182], ["Fe", "2d", "1/3", "2/3", 0.8551], ["Np", "1b", 0, 0, 0.5], ["O", "3e", 0.5, 0, 0], ["O", "6i", 0.1674, 0.8326, 0.6676]], "relaxed_in": "r²SCAN+U (U = 2.5 eV on Fe and 1 eV on Np)", "before_relaxation": {"source": "a calculated one from the Alexandria database", "space_group": "P-3m1", "cell": {"a": 5.87, "c": 7.248}, "sites": [["Ba", "1a", 0, 0, 0], ["Ba", "2d", "1/3", "2/3", 0.315], ["Fe", "2d", "1/3", "2/3", 0.8515], ["Np", "1b", 0, 0, 0.5], ["O", "3e", 0.5, 0, 0], ["O", "6i", 0.1669, 0.8331, 0.6665]]}}, "values": {"formation_energy_eV_per_atom": -2.759, "energy_above_hull_meV_per_atom": 0, "band_gap_eV": 2.67, "gap_is_direct": false, "least_direct_gap_eV": 2.7, "density_g_per_cm3": 7.19, "volume_Å3_per_atom": 13.93, "magnetic_order": "antiferromagnetic", "kind_of_order_is_decided_in_this_method": true, "net_moment_μB_per_formula_unit": 0.0, "band_gap_with_spin_orbit_eV": 2.42, "dimensions_of_bonding": 3, "is_polar": false, "nearest_neighbours_Å": {"Fe–O": 1.97, "Np–O": 2.07, "Ba–O": 2.83}, "neighbours": {"Ba1": "12 O (6 at 2.90 and 6 at 2.92 Å) [BaO₁₂ cuboctahedron]", "Ba2": "12 O (3 at 2.83, 6 at 2.90 and 3 at 3.01 Å) [BaO₁₂ cuboctahedron]", "Fe": "6 O (3 at 1.97 and 3 at 2.14 Å) [FeO₆ octahedron, angles 85 to 95°]", "Np": "6 O at 2.07 Å [NpO₆ octahedron]", "O1": "2 Fe at 1.97 Å (180° apart) and 4 Ba (2 at 2.83 and 2 at 2.90 Å)", "O2": "1 Np at 2.07 Å, 1 Fe at 2.14 Å and 4 Ba (2 at 2.90, 1 at 2.92 and 1 at 3.01 Å)"}, "shortest_distances_of_other_pairs_Å": {"Ba–Fe": 3.32, "Ba–Np": 3.59, "Fe–Fe": 3.94}, "lowest_mixture_of_other_formulas": [{"formula": "Ba2NpO5", "space_group": "C2/c", "share_of_atoms": 0.533, "formation_energy_eV_per_atom": -3.226, "structure_is_from": "Alexandria"}, {"formula": "BaFe2O4", "space_group": "Cmc2_1", "share_of_atoms": 0.467, "formation_energy_eV_per_atom": -2.172, "structure_is_from": "the Materials Project"}], "energy_above_that_mixture_meV_per_atom": -25}, "notes_on_the_results": {"notes": ["Through its 12 O, Ba1 shares faces with 6 Ba, 6 Fe and 2 Np, and corners with 12 Ba. Through its 12 O, Ba2 shares faces with 6 Ba, 5 Fe and 3 Np, and corners with 12 Ba. Through its 6 O, Fe shares faces with 8 Ba, and corners with 3 Fe (Fe–O–Fe 180°) and 3 Np. Through its 6 O, Np shares faces with 8 Ba, and corners with 6 Fe.", "Occupations of the d and f shells' natural orbitals, out of 1 for each spin, with U = 2.5 eV on Fe and 1 eV on Np: Fe, majority 1.00 × 3, 0.98 × 2 and minority 0.27 × 2, 0.11 × 3; Np, majority 1.00, 0.40 × 3, 0.14 × 3 and minority 0.24 × 2, 0.23, 0.13 × 3, 0.00. These 5f orbitals are found without spin–orbit coupling, which would mix them, so the real states are combinations of them.", "The electrons with a U may settle in several states, and this is the lowest that a search found in this cell.", "Its band edges weren't searched for again with spin–orbit coupling, so its gap with that may be too wide."]}, "run_times": {"relaxation_and_ground_state": ["The learned potential PET-OMat, first guess at the structure, which DFT may not use (15 atoms): 7 s on 4 vCPUs (AMD EPYC).", "r²SCAN+U single point, 12 runs: from 11 s (15 atoms, 4×4×4 k-mesh, spin-polarised, light settings) to 50 s (15 atoms, 4×4×4 k-mesh, spin-polarised) on 4 vCPUs, summing to 5.2 min.", "r²SCAN+U single point, 9 runs (spin-polarised): from 12 s (30 atoms, 32 k-points, light settings) to 32 s (30 atoms, 144 k-points) on 16 vCPUs (Intel Xeon), summing to 3.1 min.", "r²SCAN+U search for the lowest filling of the orbitals, 2 runs (spin-polarised, light settings): 23 s (30 atoms, 9 k-points) and 2.5 min (15 atoms, 18 k-points) on 4 vCPUs (Intel Xeon).", "r²SCAN+U relaxation, 2 runs (spin-polarised): 48 s (15 atoms, 4×4×4 k-mesh, 7 steps) and 65 s (30 atoms, 36 k-points, 6 steps) on 16 vCPUs (Intel Xeon).", "r²SCAN+U single point with band energies, 4 runs (30 atoms, spin-polarised): from 20 s (36 k-points, bands at 9 k-points) to 62 s (144 k-points, bands at 34 k-points) on 16 vCPUs (Intel Xeon), summing to 3.0 min.", "r²SCAN+U+SOC single point with band energies (30 atoms, 36 k-points, bands at 9 k-points): 4.6 min on 16 vCPUs (Intel Xeon).", "Together these used 3.9 vCPU-hours."]}}